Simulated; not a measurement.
{"formula": "PbUO4", "space_group": "Pbcm", "property": "relaxed structure and formation energy", "method": {"name": "r²SCAN", "program": "dft", "known_error": "On compounds of Pa to Cm in our tests, with or without rVV10, it missed over 50 measured formation enthalpies by 0.07 to 0.08 eV per atom and 147 volumes by 2.2% on average."}, "notes": ["A learned potential took the relaxation's first steps, and DFT finished it. No distortion of lower symmetry was looked for, except any that an order of spins or orbitals brings, so the crystal may be unstable against one.", "The values with spin–orbit coupling rest on a further run, with no atom moved. All the others leave it out. With Pa to Cm we haven't tested the coupling's effect on the formation energy against measurement, and it can differ much between functionals and between programs.", "The hull is built from a list of measured and predicted phases of these elements, in the same method. Most of those were relaxed by a learned potential and then loosely by DFT, which in a few left the potential's cell as it was.", "In our tests the cohesive energies of Th to Cm missed by up to 1 eV per atom.", "Without spin–orbit coupling, which lowers free atoms of Tl, Pb, Bi and Po, the cohesive energy is too high.", "A label such as O1 counts that element's sites, in the structure's order.", "The formation energy is relative to fcc Pb, α-U and O₂ molecules.", "Uranium has no stable isotope, so this crystal is radioactive.", "Where empty 5f levels set the gap, that in r²SCAN can be far narrower than a hybrid functional's, and we haven't tested it against measurement.", "With spin–orbit coupling a gap in r²SCAN is usually too narrow, so it needn't be nearer the real one than the gap without."], "values": {"formation_energy_eV_per_atom": -2.671, "energy_above_hull_meV_per_atom": 0, "cohesive_energy_eV_per_atom": 5.95, "band_gap_eV": 1.69, "gap_is_direct": false, "least_direct_gap_eV": 1.7, "density_g_per_cm3": 9.2, "volume_Å3_per_atom": 15.32, "magnetic_order": "none", "formation_energy_with_spin_orbit_eV_per_atom": -2.65, "band_gap_with_spin_orbit_eV": 1.38, "least_direct_gap_with_spin_orbit_eV": 1.42, "dimensions_of_bonding": 3, "is_polar": false, "nearest_neighbours_Å": {"U–O": 1.9, "Pb–O": 2.4}, "neighbours": {"Pb": "7 O (3 at 2.40 to 2.45 and 4 at 2.86 to 2.96 Å) [2 more O at 3.07 Å]", "U": "6 O (2 at 1.90, 2 at 2.18 and 2 at 2.22 Å, the nearest two 180° apart) [UO₆ octahedron, uneven bonds]", "O1": "2 U at 2.18 Å (132° apart) and 2 Pb at 2.86 Å", "O2": "2 U at 2.22 Å and 1 Pb at 2.40 Å", "O3": "1 U at 1.90 Å and 2 Pb at 2.45 and 2.96 Å"}, "shortest_distances_of_other_pairs_Å": {"Pb–U": 3.82, "U–U": 3.99, "Pb–Pb": 3.99}, "lowest_mixture_of_other_formulas": [{"formula": "Pb3UO6", "space_group": "Pnma", "share_of_atoms": 0.556, "formation_energy_eV_per_atom": -2.119, "structure_is_from": "the Materials Project"}, {"formula": "UO3", "space_group": "I4/mmm", "share_of_atoms": 0.444, "formation_energy_eV_per_atom": -3.24, "structure_is_from": "our own calculations"}], "energy_above_that_mixture_meV_per_atom": -54}, "structure": {"cell": {"a": 5.586, "b": 7.98, "c": 8.248}, "sites": [["Pb", "4d", 0.4947, 0.2049, 0.25], ["U", "4a", 0, 0, 0], ["O", "4c", 0.8425, 0.25, 0], ["O", "4d", 0.1357, 0.0395, 0.25], ["O", "8e", 0.2963, 0.0863, 0.5782]], "relaxed_in": "r²SCAN", "before_relaxation": {"source": "a calculated one from the Materials Project", "space_group": "Pbcm", "cell": {"a": 5.596, "b": 7.969, "c": 8.228}, "sites": [["Pb", "4d", 0.4947, 0.2037, 0.25], ["U", "4a", 0, 0, 0], ["O", "4c", 0.8448, 0.25, 0], ["O", "4d", 0.1333, 0.0386, 0.25], ["O", "8e", 0.2979, 0.086, 0.5781]]}}, "notes_on_the_results": {"notes": ["Through its 7 O, Pb shares edges with 2 Pb and 2 U, and corners with 2 Pb and 6 U. Through its 6 O, U shares edges with 2 Pb, and corners with 6 Pb and 4 U (U–O–U 132 to 137°).", "The strongest bonds, judged by their lengths, form layers, but the longer bonds between those, of which the shortest is Pb–O at 2.86 Å, add up to enough for the network to count as three-dimensional. They wouldn't if all were about 0.1 Å longer, so calling it three-dimensional says little about how firmly the layers hold.", "Another structure of this formula, one built by analogy with a form of PbTeO₄, in space group C2/c, is level with the crystal, and its volume is about 6% larger.", "The relaxed crystal is itself among the listed phases, one from the Materials Project, and the Materials Project or the COD lists a sample in its space group.", "No moments survive from a start with parallel spins.", "The band gap is indirect, from the zone-boundary point k = (0.5, 0, 0) to Γ. The least direct gap lies at the zone-boundary point k = (0.5, 0, 0). Here k is in the reciprocal axes of the conventional cell."]}, "run_times": {"relaxation_and_ground_state": ["The learned potential PET-OMat, first guess at the structure, which DFT may not use (24 atoms): 9 s on 4 vCPUs (Intel Xeon).", "r²SCAN single point, 3 runs (24 atoms): from 20 s (16 k-points) to 2.4 min (24 k-points, spin-polarised) on 4 vCPUs, summing to 4.0 min.", "r²SCAN relaxation (24 atoms, 24 k-points, 10 steps): 4.1 min on 4 vCPUs (Intel Xeon Platinum 8488C).", "r²SCAN single point with band energies, 2 runs (24 atoms, 24 k-points): 47 s (bands at 8 k-points) and 65 s (bands at 55 k-points) on 4 vCPUs.", "r²SCAN+SOC single point with band energies (24 atoms, 16 k-points, bands at 12 k-points): 10 min on 4 vCPUs (Intel Xeon Platinum 8375C).", "r²SCAN+SOC single point with band energies (24 atoms, 16 k-points, with a search for the band edges over many further k-points): 8.4 min on 16 vCPUs (AMD EPYC).", "Together these used 3.6 vCPU-hours."]}}